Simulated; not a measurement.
{"material": "amorphous Al₅₂Hf₄₈ oxide", "family": "amorphous high-κ oxides", "design": {"base": "Al", "second": "Hf", "second_percent": 48, "third": null, "third_percent": 0, "fourth": null, "fourth_percent": 0, "nitrogen": 0}, "nominal_atomic_percent": {"Al": 18.98, "Hf": 17.52, "O": 63.5}, "method": "One cell of this glass, which learned potentials quenched from the melt and DFT then relaxed. One cell's values scatter about the glass's. Springs kept the hot anions from pairing. So fast a quench leaves more disorder than a real glass has, and the composition may really crystallise or unmix. VASP then calculated the cells in r²SCAN+rVV10 at one k-point, without spin. A cell counts as relaxed if no force is over 0.15 eV/Å. A learned potential proposes how the ions follow a strain or a field, and directions in which it slides are pinned. That can leave one cell's modulus a fifth too high. The moduli are Voigt's averages, an upper bound. Neighbours are counted within 1.32 times the cation's usual distance to its three nearest anions, and their means are over the cations. The mean bond length averages each kind of bond's median. The formation energy is from the elements' crystals and molecules, whose runs had their own cutoff and k-meshes, with no correction. The electrons' responses are plain r²SCAN's. The spectrum is of independent electrons on a finer mesh, with the empty bands raised by HSE06's shift. Tauc's line is fitted where α is 30,000 to 200,000 per cm, and no gap is given where it ends well below the cells' lowest transitions. The index is at 633 nm, from ε∞ in a finite field, with that spectrum's dispersion.", "check_against_measurements": {"summary": "Against measurements on dense films and bulk glasses of oxides and oxynitrides, this method's mean error, and its root-mean-square error in a change, were: density 1% low and 5% (45 cases); Young's modulus 18% low and 21% (29 cases); index 1% high and 3% (34 cases); dielectric constant κ 3% low and 37% (76 cases); Tauc gap 13% low and 23% (31 cases, and 1 with no value). Over amorphous materials of all sorts, they were 1% high and 2% for 50 bond lengths, and 1% high and 13% for 53 coordination numbers. No formation energy or thermal conductivity was compared.", "properties": {"density": {"bar": "met", "least_change_taken_as_resolved": "12%"}, "Young's modulus": {"bar": "missed, with an error in a change of 21% (23% among films), against a bar of 11% and 64% for predicting no change", "least_change_taken_as_resolved": "26%"}, "refractive index": {"bar": "missed, with an error in a change of 4.1% among films, against a bar of 3.5% and 19% for predicting no change", "least_change_taken_as_resolved": "7%"}, "dielectric constant κ": {"bar": "missed, with an error in a change of 37% (45% among films), against a bar of 15% and 90% for predicting no change", "least_change_taken_as_resolved": "57%"}, "Tauc gap": {"bar": "missed, with an error in a change of 23%, against a bar of 9% and 39% for predicting no change", "least_change_taken_as_resolved": "26%"}, "mean bond length": {"bar": "missed, with an error in a change of 2.7% among films, against a bar of 2% and 22% for predicting no change", "least_change_taken_as_resolved": "4%"}, "mean coordination number": {"bar": "missed, with an error in a change of 13% (15% among films), against a bar of 10% and 69% for predicting no change", "least_change_taken_as_resolved": "17%"}}}, "atoms_in_the_cell": {"Al": 20, "Hf": 18, "O": 66}, "density_g_per_cm3": 6.431, "youngs_modulus_gpa": 131.338, "mean_coordination": 5.263, "mean_bond_length_angstrom": 1.967, "formation_energy_ev_per_atom": -3.471, "static_dielectric_constant": 11.585, "refractive_index": 1.877, "tauc_gap_ev": 5.865, "bulk_modulus_gpa": 110.752, "shear_modulus_gpa": 50.423, "electronic_dielectric_constant": 3.442, "hse06_gap_between_levels_at_gamma_ev": 5.433, "failures": [], "structure_from_the_learned_potential": {"cubic_cell_side_angstrom": 10.762, "positions_angstrom": {"Al": [[7.416, 5.581, 3.749], [1.339, 2.892, 1.6], [6.085, 1.825, 9.431], [9.998, 6.797, 4.409], [6.385, 0.179, 2.477], [9.616, 8.417, 9.07], [2.524, 4.135, 8.293], [2.56, 6.175, 10.541], [1.867, 7.462, 5.757], [6.591, 3.007, 4.239], [8.359, 8.434, 1.017], [4.569, 2.613, 6.866], [1.788, 9.204, 9.682], [9.355, 3.096, 6.53], [10.654, 5.756, 0.796], [7.919, 4.089, 0.531], [8.562, 0.399, 8.148], [6.574, 7.877, 9.937], [1.298, 4.628, 5.753], [10.035, 9.033, 6.213]], "Hf": [[3.466, 9.366, 3.391], [10.203, 5.051, 8.684], [4.231, 7.357, 8.223], [0.79, 0.601, 4.231], [3.534, 0.68, 0.733], [5.695, 4.89, 9.471], [4.489, 5.269, 5.503], [0.431, 8.702, 1.637], [6.828, 8.425, 4.693], [0.535, 1.635, 9.214], [8.267, 0.667, 4.765], [2.44, 10.667, 6.778], [9.892, 3.378, 3.403], [5.65, 10.001, 7.281], [5.433, 6.633, 1.651], [7.602, 6.4, 7.115], [9.119, 1.03, 1.007], [2.703, 6.152, 2.868]], "O": [[7.199, 6.32, 9.082], [7.153, 10.22, 5.918], [6.688, 4.213, 3.054], [9.342, 4.865, 10.548], [5.059, 6.814, 10.179], [2.292, 9.914, 0.41], [2.166, 2.66, 9.097], [1.143, 4.921, 7.52], [8.786, 3.048, 1.655], [8.905, 7.691, 5.571], [5.001, 9.031, 4.593], [9.578, 6.926, 8.131], [8.182, 8.676, 9.978], [3.729, 9.11, 7.241], [3.88, 7.898, 2.052], [6.5, 1.359, 3.783], [9.394, 9.616, 7.753], [4.301, 0.88, 6.909], [0.35, 1.905, 0.463], [10.617, 7.973, 3.359], [9.588, 1.239, 3.197], [0.479, 4.462, 1.978], [6.591, 8.203, 0.939], [10.681, 3.578, 5.374], [6.828, 0.569, 8.405], [3.568, 5.493, 1.154], [0.203, 8.67, 10.117], [7.036, 7.128, 3.058], [2.703, 10.681, 4.783], [2.456, 7.761, 4.146], [6.678, 5.929, 5.312], [8.67, 4.657, 7.14], [6.378, 8.063, 6.764], [4.789, 0.945, 10.126], [3.244, 6.624, 6.508], [8.825, 1.397, 6.717], [7.204, 0.713, 1.04], [7.476, 9.848, 3.379], [2.568, 4.862, 4.494], [6.565, 5.219, 0.65], [2.629, 7.673, 9.424], [0.988, 2.38, 3.268], [1.436, 6.897, 1.271], [9.587, 7.172, 1.119], [5.276, 3.06, 8.396], [0.581, 6.278, 5.409], [0.954, 5.438, 10.091], [1.449, 10.108, 2.758], [9.172, 5.38, 3.761], [3.532, 5.225, 9.224], [9.345, 0.821, 9.682], [3.243, 3.772, 6.699], [1.567, 10.656, 8.678], [9.945, 10.261, 4.979], [7.023, 3.177, 10.076], [5.452, 5.668, 7.494], [5.528, 8.893, 8.956], [4.631, 5.961, 3.586], [8.303, 2.883, 4.85], [1.04, 8.842, 6.461], [2.946, 2.426, 1.293], [4.647, 10.688, 2.229], [0.998, 1.121, 6.209], [5.415, 3.356, 5.49], [9.466, 9.811, 1.392], [10.227, 3.015, 8.213]]}}, "structure_relaxed_by_dft": {"cubic_cell_side_angstrom": 10.748, "positions_angstrom": {"Al": [[7.408, 5.569, 3.743], [1.361, 2.902, 1.6], [6.081, 1.819, 9.417], [9.993, 6.785, 4.396], [6.373, 0.161, 2.452], [9.591, 8.404, 9.061], [2.519, 4.137, 8.291], [2.563, 6.177, 10.53], [1.865, 7.446, 5.757], [6.565, 2.999, 4.207], [8.343, 8.433, 1.041], [4.562, 2.612, 6.851], [1.781, 9.183, 9.668], [9.33, 3.089, 6.519], [10.642, 5.759, 0.788], [7.906, 4.086, 0.535], [8.549, 0.395, 8.133], [6.557, 7.876, 9.941], [1.3, 4.608, 5.751], [10.023, 9.024, 6.201]], "Hf": [[3.46, 9.354, 3.388], [10.184, 5.037, 8.67], [4.238, 7.341, 8.212], [0.793, 0.605, 4.236], [3.52, 0.677, 0.722], [5.683, 4.879, 9.465], [4.487, 5.261, 5.494], [0.446, 8.704, 1.623], [6.818, 8.401, 4.69], [0.534, 1.627, 9.2], [8.253, 0.664, 4.749], [2.447, 10.65, 6.778], [9.888, 3.378, 3.399], [5.64, 9.984, 7.264], [5.414, 6.619, 1.658], [7.592, 6.394, 7.114], [9.119, 1.036, 1.008], [2.681, 6.144, 2.869]], "O": [[7.175, 6.326, 9.079], [7.149, 10.193, 5.903], [6.658, 4.22, 3.036], [9.332, 4.86, 10.54], [5.046, 6.81, 10.177], [2.274, 9.886, 0.421], [2.16, 2.659, 9.091], [1.14, 4.921, 7.516], [8.778, 3.052, 1.661], [8.897, 7.686, 5.554], [4.993, 9.027, 4.599], [9.55, 6.916, 8.118], [8.168, 8.666, 9.984], [3.724, 9.092, 7.225], [3.857, 7.884, 2.046], [6.496, 1.349, 3.751], [9.369, 9.598, 7.74], [4.298, 0.881, 6.899], [0.361, 1.912, 0.467], [10.639, 7.952, 3.352], [9.588, 1.241, 3.195], [0.496, 4.477, 1.984], [6.571, 8.204, 0.955], [10.662, 3.563, 5.372], [6.819, 0.565, 8.386], [3.561, 5.481, 1.154], [0.196, 8.653, 10.102], [7.033, 7.112, 3.05], [2.692, 10.652, 4.789], [2.461, 7.751, 4.152], [6.669, 5.934, 5.299], [8.643, 4.643, 7.132], [6.377, 8.05, 6.759], [4.769, 0.94, 10.092], [3.247, 6.615, 6.499], [8.805, 1.39, 6.7], [7.203, 0.715, 1.028], [7.469, 9.819, 3.357], [2.562, 4.851, 4.49], [6.553, 5.214, 0.642], [2.627, 7.663, 9.41], [0.995, 2.382, 3.259], [1.441, 6.893, 1.253], [9.577, 7.168, 1.128], [5.275, 3.056, 8.38], [0.582, 6.258, 5.403], [0.957, 5.426, 10.074], [1.454, 10.106, 2.757], [9.162, 5.367, 3.756], [3.533, 5.224, 9.212], [9.336, 0.824, 9.667], [3.233, 3.77, 6.695], [1.566, 10.636, 8.675], [9.935, 10.249, 4.969], [7.019, 3.168, 10.066], [5.451, 5.654, 7.479], [5.522, 8.881, 8.937], [4.613, 5.963, 3.583], [8.275, 2.882, 4.833], [1.037, 8.827, 6.461], [2.971, 2.432, 1.302], [4.635, 10.663, 2.211], [0.997, 1.127, 6.222], [5.4, 3.348, 5.471], [9.468, 9.808, 1.397], [10.206, 3.009, 8.2]]}}, "run_times": ["melt and quench on the learned potential PET-MAD-S 1.6, 6 runs (96 to 104 atoms): 3,528 to 4,464 s each on 4 vCPUs (Intel Xeon).", "r²SCAN+rVV10 relaxation in VASP, 6 runs (96 to 104 atoms): 186 to 567 s each on 16 vCPUs (AMD EPYC, Intel Xeon).", "r²SCAN response to a field in VASP, 4 runs (96 to 104 atoms): 713 to 1,488 s each on 16 vCPUs (AMD EPYC, Intel Xeon).", "r²SCAN+rVV10 force constants in VASP, 4 runs (96 to 104 atoms): 436 to 509 s each on 16 vCPUs (Intel Xeon).", "r²SCAN+rVV10 elastic constants in VASP, 6 runs (96 to 104 atoms): 634 to 1,159 s each on 16 vCPUs (AMD EPYC, Intel Xeon).", "HSE06 levels in VASP, 4 runs (96 to 104 atoms): 112 to 188 s each on 16 vCPUs (AMD EPYC, Intel Xeon).", "r²SCAN optical spectrum in VASP, 4 runs (96 to 104 atoms): 431 to 825 s each on 16 vCPUs (AMD EPYC, Intel Xeon)."]}